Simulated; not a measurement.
{"formula": "Sr3W2O9", "space_group": "C2/c", "property": "point defect", "of": {"defect": "interstitial H"}, "method": {"name": "HSE06 supercell at one k-point, with the atoms held where r²SCAN left them after a search in PBEsol, and corrected for its size", "program": "VASP 6.6.1, with our DFT code for the band gap and the permittivities, and pydefect 0.10.1 for the correction", "known_error": "This sort of defect wasn't checked systematically, but donors' levels deeper than 0.1 eV were 0.3 eV from measured ones on average, and anion vacancies' 0.5 eV."}, "notes": ["Charges from +1 to −1 were calculated, in a supercell of 84 atoms whose images lie 9.7 Å apart. There, at one mean-value k-point, away from Γ, VASP relaxed eleven defect structures with PBEsol, and then, with r²SCAN, the best at each charge that the defect held. A relaxation stops, often at its first step in the second functional, once it is predicted to gain under 4 meV more in the first or 8 meV in the second, and that gain is counted. One that runs out of steps may have up to 50 meV left. The size correction (after Kumagai and Oba) uses a static permittivity of 20 to 72 by axis.", "Only its likeliest places were calculated, so a lower one may have been missed. Only the nearest neighbours are listed, so longer bonds may be left out.", "The remaining notes are on the crystal's structure and ground state.", "The measured crystal that matches it was made under high pressure, and may be only metastable at normal pressure.", "In a wide-gap oxide of Ti, V, Nb, Ta, Mo or W, the gap in r²SCAN is typically 0 to 15% below the measured edge of absorption, by our tests."], "caution": "Some of these results are doubtful; see the notes after them.", "structure": {"cell": {"a": 9.666, "b": 5.585, "c": 13.778, "beta": 103.15}, "sites": [["Sr", "4e", 0, 0.2405, 0.25], ["Sr", "8f", 0.1036, 0.2517, 0.5629], ["W", "8f", 0.1988, 0.259, 0.844], ["O", "4e", 0, 0.7472, 0.25], ["O", "8f", 0.1163, 0.2061, 0.0906], ["O", "8f", 0.1202, 0.4829, 0.9124], ["O", "8f", 0.158, 0.0075, 0.4061], ["O", "8f", 0.2441, 0.4295, 0.2614]], "relaxed_in": "r²SCAN", "starting_structure": "a measured one from the Crystallography Open Database"}, "values": {"host_band_gap_eV": 4.3, "stable_charges": [1, 0, -1], "transition_levels": [{"charges": "+1/0", "above_valence_band_eV": 3.84, "below_conduction_band_eV": 0.46}, {"charges": "0/-1", "above_valence_band_eV": 3.98, "below_conduction_band_eV": 0.32}]}, "ground_state": {"method": "r²SCAN", "program": "our DFT code", "energy_above_hull_meV_per_atom": 17, "magnetic_order": "none"}, "notes_on_the_results": {"notes": ["VASP then ran HSE06 on three of the defect's structures and on the perfect cell, with the atoms held. Those are the states that were stable in r²SCAN or might become so, and the hybrid hasn't tested any other charge. The valence-band top is the perfect cell's highest level, moved by r²SCAN's step from its k-point to the true top, and the gap of 4.3 eV is HSE06's by our DFT code. These values leave out spin–orbit coupling, which narrows the ground state's gap by 0.07 eV.", "As the Fermi level rises through the gap, the defect's charge goes from +1 to 0, then −1. (+1/0) lies 3.84 eV above the valence-band top and 0.46 eV below the conduction-band bottom. (0/−1) lies 3.98 eV above the valence-band top and 0.32 eV below the conduction-band bottom.", "Counting from the valence-band top, the study from r²SCAN's energies, in the same gap, has (+1/0) at 3.68 eV; (0/−1) unsettled at 4.08 eV. That study's energy at a charge of 0 isn't plain r²SCAN's, whose self-interaction tends to spread a carrier. The trapped electron's energy is taken from its orbital, as calculated in the same structure without that carrier.", "At a charge of +1, it has 1 O at 1.00 Å. At a charge of 0, with one unpaired electron and 79% of the atoms' spin on one W, it has 1 O at 0.99 Å. At a charge of −1, it has 1 W at 1.73 Å, 2 O at 2.06 Å and 1 Sr at 2.42 Å, and 2 O atoms have moved 0.7 to 0.8 Å away from it.", "With self-interaction taken out, the study in r²SCAN traps an electron 0.62 eV from the conduction-band bottom, at a charge of 0. Methods can differ by half an eV or more on such a carrier, even on one structure.", "The charge 0 is stable by only 0.07 eV, which is within this method's error, so it may not be stable at all. In the study in r²SCAN, the last electron at a charge of −1 is bound hardly more deeply, if at all, than one that traps itself in the perfect crystal, which gains 0.38 eV with its self-interaction avoided. So it may belong or pass to the host, and that charge may not be stable. In such a compound of W, HSE06's gap may be too wide as well as too narrow, and the levels' depths err with it."]}, "run_times": {"this_property": ["Our DFT code, r²SCAN single point (28 atoms, 30 k-points): 15 s on 4 vCPUs (Intel Xeon 6975P-C).", "Our DFT code, HSE06 single point with band energies (28 atoms, 15 k-points, bands at 5 k-points): 2.0 min on 16 vCPUs (AMD EPYC).", "Our DFT code, r²SCAN single point with band energies (28 atoms, 54 k-points, bands at 4 k-points): 16 s on 4 vCPUs (AMD EPYC 9R45).", "Our DFT code, r²SCAN DFPT Γ-point phonons, permittivity and Born charges with their ground state (28 atoms, 30 k-points, further k-points of its own for the field's response): 6 s on one H100 GPU.", "Our DFT code, r²SCAN DFPT Γ-point phonons with their ground state (28 atoms, 120 k-points): 3.7 min on 16 vCPUs (Intel Xeon).", "pydefect, finite-size charge corrections, 20 runs: 2 to 7 s each on 4 vCPUs, summing to 66 s.", "Its runs, timed or not, include those on the perfect crystal, and the semilocal search for the defect's structures."]}}